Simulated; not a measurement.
{"formula": "Hf2Pt9Al", "space_group": "P4/mmm", "property": "optical response and colour of a metal", "method": {"name": "r²SCAN", "program": "dft", "known_error": "In our tests on 21 metals, its reflectance near 633 nm missed the measured one by 4 percentage points in the median, but by 19 to 28 in copper, TiN and AuAl₂, and in an earlier test by 38 in VN."}, "notes": ["The spectrum is that of independent particles, without local fields or spin–orbit coupling. The free electrons' damping isn't calculated, but taken as 0.1 eV. The transitions between bands are smeared by 0.1 eV, and their lifetimes, which would smooth peaks and dips, are left out.", "A reflectance is a flat surface's at normal incidence, and the colour is that of its mirror reflection in daylight. They and ε are means over polarisations. The film is free-standing and has that mean ε, and the sunlight is AM1.5G. The sphere is far smaller than the wavelength, and a value for a range is a mean over photon energy.", "The lowest plasmon is taken as the first energy at which ε₁ rises through zero with an ε₂ under 2, or under 5 if that zero is sharp."], "values": {"unscreened_plasma_energy_of_free_electrons_eV": 2.85, "least_unscreened_plasma_energy_over_polarisations_eV": 2.51, "polarisation_of_plasmon_and_onset": "across c", "lowest_plasmon_eV": null, "interband_onset_eV": null, "reflectance_percent": {"450 nm": 60, "550 nm": 57, "633 nm": 57, "650 nm": 58}, "permittivity_at_633_nm": {"ε1": 15, "ε2": 33}, "interband_ε2": {"0.5 eV": 20, "0.75 eV": 25, "1 eV": 24, "1.25 eV": 20, "1.5 eV": 21, "2 eV": 32, "3 eV": 23, "5 eV": 11}, "colour_CIELAB": {"L*": 80, "a*": 0, "b*": -2, "C*": 2}, "sunlight_absorbed_by_an_opaque_piece_percent": 45, "daylight_through_a_10_nm_film_percent": 13, "width_of_hyperbolic_range_eV": 0.0, "absorption_of_a_small_sphere_in_water_um2_per_um3": {"400 to 700 nm": 8.0, "700 to 1350 nm": 2.6}, "mean_interband_ε2_from_800_to_2500_nm": 22}, "structure": {"cell": {"a": 3.976, "c": 11.87}, "sites": [["Hf", "2g", 0, 0, 0.3285], ["Pt", "1c", 0.5, 0.5, 0], ["Pt", "2e", 0, 0.5, 0.5], ["Pt", "2h", 0.5, 0.5, 0.3309], ["Pt", "4i", 0, 0.5, 0.1619], ["Al", "1a", 0, 0, 0]], "relaxed_in": "r²SCAN", "starting_structure": "a calculated one from the Alexandria database"}, "ground_state": {"method": "r²SCAN", "program": "dft", "energy_above_hull_meV_per_atom": 0, "magnetic_order": "none"}, "notes_on_the_results": {"notes": ["The free electrons' plasma energy is 2.85 eV (3.0 across c and 2.5 along c). The plasmon is given for light polarised across c, where the crystal conducts best. That polarisation's ε₁ first rises through zero at 0.47 eV, but with an ε₂ of 25 that is too damped to count as a plasmon. That polarisation has no plasmon up to 24 eV.", "Up to 8 eV, the mean ε₂ of the transitions between bands has local peaks of 26 at 0.8 eV and 35 at 1.8 eV. For light polarised across c, the ε₂ of the transitions between bands is already over 1 at 0.3 eV, the lowest energy that is looked at, so no onset is given.", "The absorption of a small sphere of it in water has no strong, clear peak between 0.5 and 5 eV, but rises to 49 μm² per μm³ by 5 eV. The sphere's plasmon needs ε₁ near −3.5 and a small ε₂.", "From 3.78 eV to 4.14 eV, ε₁ is negative for one polarisation and positive for another, and that is the widest of several such stretches. But to count as hyperbolic it has to be larger in size than ε₂ in both, and no such range is 0.05 eV wide. Within that stretch it comes nearest at 3.85 eV, where ε is −1.8 + 14i across c and 1.5 + 12i along c."]}, "run_times": {"this_property": ["r²SCAN single point with independent-particle optics (12 atoms, 324 k-points, 162-point k-mesh for the optics, 221 bands, k·p interpolation between the k-points): 2.4 min on 4 vCPUs (Intel Xeon)."]}}